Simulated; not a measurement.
{"formula": "Sb2Se3", "space_group": "Pnma", "property": "Raman spectrum", "method": {"name": "harmonic modes at Γ, from force constants by displacements in r²SCAN+rVV10, and Born charges and Raman tensors by perturbation theory in r²SCAN, with Placzek's formula for a powder's areas at 532 nm and 300 K, off resonance", "program": "The DFT code, with our own scripts for the modes, their symmetries and their areas", "known_error": "In our tests on 40 insulators, half of 110 measured Raman lines were met within 1.4%, and nine in ten within 7%; the line of largest area was the one that is measured strongest in 8 of 10 crystals (whose spectra we took from memory), and no efficiency was set against a measured one."}, "notes": ["Strongest means of largest area. Widths aren't calculated, and a narrow line may stand taller.", "Only a few kinds of bond are examined in naming a mode's motion, so it may also stretch others.", "The values leave out spin–orbit coupling.", "The remaining notes are on the crystal's structure and ground state.", "Without spin–orbit coupling, a narrow gap in r²SCAN+rVV10 of a compound of Sb, Te, Hg or Tl can be too wide as well as too narrow."], "caution": "Some of these results are doubtful; see the notes after them.", "values": {"lines_allowed_by_symmetry": 30, "strongest_line_cm-1": 195, "strongest_line_percent_of_area": 38, "strongest_line_efficiency_1e-9_per_cm_per_sr": 79000, "total_efficiency_1e-9_per_cm_per_sr": 210000, "lines": [{"frequency_cm-1": 40, "symmetry": "B2g", "area_percent_of_strongest": null, "kinetic_energy_and_motion": "Sb 71%, Se 29%"}, {"frequency_cm-1": 42, "symmetry": "B1g", "area_percent_of_strongest": null, "kinetic_energy_and_motion": "Sb 90%"}, {"frequency_cm-1": 44, "symmetry": "B3g", "area_percent_of_strongest": null, "kinetic_energy_and_motion": "Sb 88%"}, {"frequency_cm-1": 44, "symmetry": "Ag", "area_percent_of_strongest": null, "kinetic_energy_and_motion": "Sb 75%, Se 25%"}, {"frequency_cm-1": 54, "symmetry": "B1g", "area_percent_of_strongest": "<1", "kinetic_energy_and_motion": "Sb 74%, Se 26%"}, {"frequency_cm-1": 54, "symmetry": "B3g", "area_percent_of_strongest": 18, "kinetic_energy_and_motion": "Sb 75%, Se 25%"}, {"frequency_cm-1": 62, "symmetry": "Ag", "area_percent_of_strongest": 1, "kinetic_energy_and_motion": "Sb 64%, Se 36%"}, {"frequency_cm-1": 72, "symmetry": "B2g", "area_percent_of_strongest": 5, "kinetic_energy_and_motion": "Sb 55%, Se 45%"}, {"frequency_cm-1": 84, "symmetry": "Ag", "area_percent_of_strongest": 2, "kinetic_energy_and_motion": "Sb 53%, Se 47%"}, {"frequency_cm-1": 90, "symmetry": "B2g", "area_percent_of_strongest": 1, "kinetic_energy_and_motion": "Sb 52%, Se 48%"}, {"frequency_cm-1": 98, "symmetry": "Ag", "area_percent_of_strongest": 3, "kinetic_energy_and_motion": "Se 58%, Sb 42%"}, {"frequency_cm-1": 99, "symmetry": "B2g", "area_percent_of_strongest": "<1", "kinetic_energy_and_motion": "Sb 55%, Se 45%"}, {"frequency_cm-1": 102, "symmetry": "B2g", "area_percent_of_strongest": 3, "kinetic_energy_and_motion": "Se 74%, Sb 26%"}, {"frequency_cm-1": 103, "symmetry": "Ag", "area_percent_of_strongest": 7, "kinetic_energy_and_motion": "Se 67%, Sb 33%"}, {"frequency_cm-1": 110, "symmetry": "B1g", "area_percent_of_strongest": 2, "kinetic_energy_and_motion": "Se 98%"}, {"frequency_cm-1": 113, "symmetry": "B3g", "area_percent_of_strongest": "<1", "kinetic_energy_and_motion": "Se 98%; stretches Sb–Se"}, {"frequency_cm-1": 116, "symmetry": "Ag", "area_percent_of_strongest": 24, "kinetic_energy_and_motion": "Se 96%"}, {"frequency_cm-1": 117, "symmetry": "B2g", "area_percent_of_strongest": "<1", "kinetic_energy_and_motion": "Se 95%"}, {"frequency_cm-1": 129, "symmetry": "B3g", "area_percent_of_strongest": 35, "kinetic_energy_and_motion": "Se 87%; stretches Sb–Se"}, {"frequency_cm-1": 130, "symmetry": "B1g", "area_percent_of_strongest": "<1", "kinetic_energy_and_motion": "Se 89%; stretches Sb–Se"}, {"frequency_cm-1": 152, "symmetry": "B1g", "area_percent_of_strongest": 14, "kinetic_energy_and_motion": "Se 77%, Sb 23%; stretches Sb–Se"}, {"frequency_cm-1": 153, "symmetry": "B3g", "area_percent_of_strongest": 25, "kinetic_energy_and_motion": "Se 78%, Sb 22%; stretches Sb–Se"}, {"frequency_cm-1": 173, "symmetry": "B2g", "area_percent_of_strongest": "<1", "kinetic_energy_and_motion": "Se 71%, Sb 29%; stretches Sb–Se"}, {"frequency_cm-1": 175, "symmetry": "Ag", "area_percent_of_strongest": 1, "kinetic_energy_and_motion": "Se 69%, Sb 31%; stretches Sb–Se"}, {"frequency_cm-1": 185, "symmetry": "Ag", "area_percent_of_strongest": 7, "kinetic_energy_and_motion": "Se 75%, Sb 25%; stretches Sb–Se"}, {"frequency_cm-1": 191, "symmetry": "B2g", "area_percent_of_strongest": 6, "kinetic_energy_and_motion": "Se 74%, Sb 26%; stretches Sb–Se"}, {"frequency_cm-1": 195, "symmetry": "Ag", "area_percent_of_strongest": 100, "kinetic_energy_and_motion": "Se 68%, Sb 32%; stretches Sb–Se"}, {"frequency_cm-1": 206, "symmetry": "B2g", "area_percent_of_strongest": 3, "kinetic_energy_and_motion": "Se 61%, Sb 39%; stretches Sb–Se"}, {"frequency_cm-1": 213, "symmetry": "B2g", "area_percent_of_strongest": 3, "kinetic_energy_and_motion": "Se 59%, Sb 41%; stretches Sb–Se"}, {"frequency_cm-1": 213, "symmetry": "Ag", "area_percent_of_strongest": 3, "kinetic_energy_and_motion": "Se 58%, Sb 42%; stretches Sb–Se"}], "optical_modes_by_where_symmetry_allows_them": {"Raman": "10Ag + 5B1g + 10B2g + 5B3g", "infrared": "9B1u + 4B2u + 9B3u", "neither Raman nor infrared": "5Au"}, "mean_electronic_permittivity": 14.95}, "measured": ["The measured highest Raman-active phonon that isn't an LO mode is 213 cm⁻¹, at 300 K, by Raman spectroscopy, on a single crystal (Kong et al., arXiv:1411.4533, 2014).", "A measured frequency includes anharmonicity, which a harmonic one leaves out, and a mode that the measurement doesn't see can lie higher.", "Measured: electronic permittivity 15.1 (Sb2S3 type, single crystal, along c, 90 K, infrared reflectivity).", "Measured: electronic permittivity 14.5 (Sb2S3 type, single crystal, in the basal plane, 90 K, infrared reflectivity)."], "structure": {"cell": {"a": 12.011, "b": 3.989, "c": 11.603}, "sites": [["Sb", "4c", 0.0302, 0.25, 0.1709], ["Sb", "4c", 0.3552, 0.25, 0.9615], ["Se", "4c", 0.0531, 0.25, 0.6287], ["Se", "4c", 0.2104, 0.25, 0.306], ["Se", "4c", 0.3721, 0.25, 0.5542]], "relaxed_in": "r²SCAN+rVV10", "starting_structure": "a measured one from the Crystallography Open Database"}, "ground_state": {"method": "r²SCAN+rVV10", "program": "dft", "energy_above_hull_meV_per_atom": 0, "magnetic_order": "none"}, "notes_on_the_results": {"notes": ["Its lines under 50 cm⁻¹ aren't counted among the strongest, in the shares or in the efficiencies. They lie close to the laser's own line, and their areas go nearly as the inverse square of an unsure frequency. As calculated, and in percent of the strongest line above 50 cm⁻¹, those areas are 1 at 40, 2 at 42, 38 at 44 and 31 at 44 cm⁻¹.", "In the vibration at 195 cm⁻¹, with the largest move of an atom taken as 0.1 Å, the first-order changes of length include −0.02 to +0.14 Å for Sb–Se (2.60 to 2.99 Å long, and changing most at 2.60).", "With a least direct gap of only 1.14 eV in r²SCAN+rVV10, the Raman strengths are rough, and in our test a gap of 1.2 eV gave ZnO the wrong strongest line. They grow fast as a gap narrows, so any error in the gap shows in them, and a laser of 2.33 eV that is near the real gap, or above it, gives other strengths, by resonance.", "The lowest frequency is too near zero to tell whether the crystal would distort, since for such a vibration a real one under 20 cm⁻¹ can't be told from an imaginary one.", "A separate calculation of its harmonic spectrum, by frozen waves, found no imaginary mode at its own wavevectors."]}, "run_times": {"this_property": ["r²SCAN+rVV10 finite-difference Γ-point phonons with their ground state (20 atoms, 40 k-points): 2.8 min on 16 vCPUs (AMD EPYC).", "r²SCAN+rVV10 finite-difference Γ-point phonons with their ground state (20 atoms, 162 k-points): 25 s on one H100 GPU.", "r²SCAN DFPT permittivity and Born charges with their ground state (20 atoms, 40 k-points, 240-point k-mesh for the density and further k-points of its own for the field's response): 6.2 min on 16 vCPUs (AMD EPYC).", "r²SCAN DFPT Raman tensors and χ⁽²⁾ with their ground state (20 atoms, 24 k-points, 260-point k-mesh for the density and further k-points of its own for the field's response): 29 min on 16 vCPUs (AMD EPYC).", "Together these used 10 vCPU-hours and 25 s of an H100."]}}